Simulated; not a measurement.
{"formula": "GdMn3V4O12", "space_group": "R-3", "property": "Bader charges", "method": {"name": "r²SCAN+U (U = 1.7 eV on Mn and 1 eV on V), with Bader's analysis of the density", "program": "our DFT code", "known_error": "In our tests on over 100 crystals, our DFT code's and VASP's mean charges of an element differed by 0.01 e in the median, and by about 0.3 e at most, in perchlorates, where our DFT code's match a calculation with all the electrons."}, "notes": ["A Bader charge is not an oxidation state: in a salt it's usually smaller, and in an alloy it also counts how the atoms share the space.", "Our own script averages the atoms' charges, and gives any maximum of the density on a bond between two like atoms of a non-metal or metalloid to those atoms.", "The remaining notes are on the crystal's structure and ground state.", "The crystal's structure is within 0.1 Å of space group Im-3.", "In our tests on oxides, the gap in r²SCAN with a U missed measured ones by 0.5 eV on average, and was about as often too wide as too narrow.", "r²SCAN+U can choose the wrong magnetic order, or give one to a crystal that really has none.", "With a U, an order of the d orbitals can distort a crystal far more than it really does."], "values": {"mean_charges_e": {"Gd": 2.16, "Mn": 1.73, "V": 2.01, "O": -1.28}, "mean_basin_volumes_Å3": {"Gd": 13.7, "Mn": 9.3, "V": 7.4, "O": 11.3}}, "structure": {"cell": {"a": 10.535, "c": 6.441}, "sites": [["Gd", "3a", 0, 0, 0], ["Mn", "9e", 0.5, 0, 0], ["V", "3b", 0, 0, 0.5], ["V", "9d", 0.5, 0, 0.5], ["O", "18f", 0.0158, 0.1588, 0.6824], ["O", "18f", 0.0442, 0.2627, 0.0828]], "relaxed_in": "r²SCAN+U (U = 1.7 eV on Mn and 1 eV on V)", "starting_structure": "a calculated one from the Open Quantum Materials Database"}, "ground_state": {"method": "r²SCAN+U", "program": "our DFT code", "energy_above_hull_meV_per_atom": 40, "magnetic_order": "ferromagnetic"}, "notes_on_the_results": {"notes": ["The remaining notes are on the crystal's structure and ground state.", "The crystal's relaxation began in space group Im-3 with 20 atoms in the primitive cell, and didn't keep that symmetry."]}, "run_times": {"this_property": ["Our DFT code, r²SCAN+U single point with Bader charges (20 atoms, 6×6×6 k-mesh, spin-polarised): 62 s on 16 vCPUs (AMD EPYC)."]}}